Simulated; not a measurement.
{"formula": "K2GeSe2S", "space_group": "P-1", "property": "band gap", "method": {"name": "HSE06, without phonons or spin–orbit coupling, but for the values that name the coupling", "program": "dft", "known_error": "In our tests on 150 semiconductors to which it gave 1 to 4 eV, HSE06 missed the measured gap by 0.3 eV on average, and was up to about 1 eV too narrow in ionic ones."}, "notes": ["Coordinates of k are in the reciprocal axes of the conventional cell."], "values": {"band_gap_eV": 3.01, "gap_type": "indirect", "valence_top_at": "zone-boundary point k = (0, 0.5, 0.5)", "conduction_bottom_at": "zone-boundary point k = (0, 0.5, 0)", "least_direct_gap_eV": 3.06, "least_direct_gap_at": "zone-boundary point k = (0, 0.5, 0)", "band_gap_with_spin_orbit_eV": 2.99}, "structure": {"cell": {"a": 6.742, "b": 7.372, "c": 8.337, "alpha": 75.33, "beta": 71.61, "gamma": 66.89}, "sites": [["K", "2i", 0.0967, 0.1968, 0.1313], ["K", "2i", 0.3444, 0.5561, 0.3154], ["Ge", "2i", 0.3666, 0.0552, 0.6827], ["Se", "2i", 0.163, 0.3809, 0.721], ["Se", "2i", 0.3758, 0.8108, 0.9171], ["S", "2i", 0.2822, 0.9622, 0.4749]], "relaxed_in": "r²SCAN+rVV10", "starting_structure": "a calculated one from the Open Quantum Materials Database"}, "ground_state": {"method": "r²SCAN+rVV10", "program": "dft", "energy_above_hull_meV_per_atom": 0, "band_gap_eV": 2.32, "magnetic_order": "none"}, "notes_on_the_results": {"notes": ["The gap with spin–orbit coupling is HSE06's, less the 0.02 eV that the coupling takes from the gap in r²SCAN on this structure."]}, "run_times": {"this_property": ["HSE06 single point with band energies (12 atoms, 36 k-points, bands at 7 k-points): 11 s on 16 vCPUs (AMD EPYC).", "r²SCAN single point (12 atoms, 36 k-points): 18 s on 4 vCPUs (Intel Xeon).", "r²SCAN single point (12 atoms, 120 k-points): 8 s on 16 vCPUs (Intel Xeon).", "r²SCAN single point with band energies, 2 runs (12 atoms, 36 k-points): 11 s (bands at 132 k-points) and 11 s (bands at 59 k-points) on 16 vCPUs (Intel Xeon).", "r²SCAN+SOC single point with band energies (12 atoms, 36 k-points, with a search for the band edges over many further k-points): 22 s on 16 vCPUs (Intel Xeon).", "Together these used 18 vCPU-minutes.", "Of these, the runs added for a study of the band edges with spin–orbit coupling (methods run: r²SCAN, r²SCAN+SOC) used 15 vCPU-minutes.", "A calculation may also rest on runs that weren't added for it."]}}